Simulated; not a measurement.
{"formula": "Ba3Sr7", "space_group": "Amm2", "property": "Bader charges", "method": {"name": "r²SCAN, with Bader's analysis of the density", "program": "our DFT code", "known_error": "In our tests on over 100 crystals, our DFT code's and VASP's mean charges of an element differed by 0.01 e in the median, and by about 0.3 e at most, in perchlorates, where our DFT code's match a calculation with all the electrons."}, "notes": ["Sites are numbered by element in the order of the structure's list, and are given only where an element's atoms differ by 0.05 e or more.", "A Bader charge is not an oxidation state: in a salt it's usually smaller, and in an alloy it also counts how the atoms share the space.", "Our own script averages the atoms' charges, and gives any maximum of the density on a bond between two like atoms of a non-metal or metalloid to those atoms."], "caution": "Some of these results are doubtful; see the notes after them.", "structure": {"cell": {"a": 7.117, "b": 4.39, "c": 38.028}, "sites": [["Ba", "2a", 0, 0, 0], ["Ba", "2a", 0, 0, 0.3966], ["Ba", "2b", 0.5, 0, 0.1315], ["Sr", "2a", 0, 0, 0.1988], ["Sr", "2a", 0, 0, 0.5994], ["Sr", "2a", 0, 0, 0.7963], ["Sr", "2b", 0.5, 0, 0.3306], ["Sr", "2b", 0.5, 0, 0.5315], ["Sr", "2b", 0.5, 0, 0.7325], ["Sr", "2b", 0.5, 0, 0.9318]], "relaxed_in": "r²SCAN", "starting_structure": "a calculated one from the Alexandria database"}, "values": {"mean_charges_e": null}, "ground_state": {"method": "r²SCAN", "program": "our DFT code", "energy_above_hull_meV_per_atom": 0, "magnetic_order": "none", "kind_of_order_is_decided_in_this_method": false}, "notes_on_the_results": {"notes": ["A run for this analysis departs from the ground state's: a moment differs by 0.58 μB. So one of the two isn't converged, or they are in different states. For that reason its figures, which follow, don't count as the crystal's values.", "Bader charges, in e, as each element's mean: Ba +0.24.", "The density has maxima away from the nuclei, whose 0.97 electrons per formula unit belong to no atom.", "Some are so faint that a small change of the density could remove them. Sr has +0.04 e with them and about −0.09 without, so its charge is not settled.", "Where an element's atoms differ, their charges by site are: Ba1 +0.29, Ba2 +0.11 and Ba3 +0.32.", "The atoms' regions have mean volumes, in Å³, of: Ba 56.8 and Sr 57.3. They leave out 4% of the cell, where the density is under 0.001 electrons per bohr³ or belongs to no atom.", "The remaining notes are on the crystal's structure and ground state.", "The crystal's relaxation moved far from the starting structure.", "No moments are counted, by the atomic spheres and the net moment, but the run that gives the ground state's energy is spin-polarised, which the real crystal may not be. Its spin density's absolute value adds up to 0.65 μB per atom. Other results here may be for a state without spin. A rougher run with a net moment of 1 μB held in the primitive cell lay 24 meV per atom lower, so a state with moments probably lies lower."]}, "run_times": {"this_property": ["Our DFT code, r²SCAN single point with Bader charges (10 atoms, 288 k-points, spin-polarised): 11 min on 16 vCPUs (AMD EPYC)."]}}